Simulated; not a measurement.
{"formula": "CaBr2", "space_group": "P4_2/mnm", "property": "relaxed structure and ground state", "method": {"name": "RPBE", "program": "dft", "in_general": "The crystal is relaxed with density functional theory in a plane-wave PAW code, using RPBE, a GGA functional, with spin. DFT starts from a learned potential's guess (PET-MAD or PET-OMat) where that lies near the starting structure, and from the starting structure too where the guess goes far. A few collinear magnetic orders are tried wherever a moment survives, and the relaxation keeps the starting symmetry unless such an order lowers it. All this is at 0 K, for perfectly ordered crystals, without zero-point energy, spin–orbit coupling, a Hubbard U or long-range dispersion forces."}, "structure": {"cell": {"a": 7.022, "c": 4.471}, "sites": [["Ca", "2a", 0, 0, 0], ["Br", "4f", 0.3043, 0.3043, 0]], "relaxed_in": "RPBE", "starting_structure": "a measured one from the Crystallography Open Database", "before_relaxation": {"space_group": "Pnnm", "cell": {"a": 6.584, "b": 6.871, "c": 4.342}, "sites": [["Ca", "2a", 0, 0, 0], ["Br", "4g", 0.275, 0.325, 0]]}}, "values": {"volume_Å3_per_atom": 36.74, "density_g_per_cm3": 3.01, "formation_energy_eV_per_atom": -2.023, "band_gap_eV": 4.58, "least_direct_gap_eV": 4.58, "magnetic_order": "none"}, "measured": ["Measured at an unlisted temperature, in space group Pnnm: a = 6.584 Å, b = 6.871 Å and c = 4.342 Å (Brackett et al., Journal of Inorganic and Nuclear Chemistry 25, 1295, 1963; COD 4031227). The relaxed volume is 12.2% larger. The relaxed crystal is more symmetric than the measured one: its cell's shape differs by strains of up to 2.6%, and its atoms are displaced by up to 0.24 Å."], "notes_on_the_results": {"notes": ["Relaxed CaBr₂: space group P4_2/mnm, 6 atoms in the primitive cell, 36.74 Å³ per atom, 3.01 g/cm³", "The crystal began in space group Pnnm with 6 atoms in the primitive cell, and ended within 0.03 Å of this higher symmetry.", "Neighbours: Ca has 6 Br (4 at 2.96 and 2 at 3.02 Å) [CaBr₆ octahedron, angles 82 to 98°]. Br has 3 Ca (2 at 2.96 and 1 at 3.02 Å).", "Formation energy: −2.023 eV per atom, from fcc Ca (space group Fm-3m) and solid Br₂ (space group Cmce).", "Magnetism: no moments survive from a start with parallel spins.", "Band gap (RPBE): 4.58 eV, direct, at Γ."]}, "run_times": {"this_calculation": ["RPBE single point (6 atoms, 48 k-points, spin-polarised): 7 s on 4 vCPUs (Intel Xeon).", "RPBE relaxation, 3 runs (6 atoms): from 7 s (48 k-points, 2 steps) to 12 s (48 k-points, 7 steps) on 4 vCPUs (Intel Xeon), summing to 30 s.", "RPBE single point with band energies, 2 runs (6 atoms, 48 k-points): 5 s (bands at 4 k-points) and 10 s (bands at 84 k-points) on 4 vCPUs (Intel Xeon).", "Together these used 3.5 vCPU-minutes."]}}